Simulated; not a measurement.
{"material": "amorphous Si₉₀B₁₀ oxide", "family": "silicate glasses and oxynitrides", "design": {"base": "Si", "second": "B", "second_percent": 10, "third": null, "third_percent": 0, "fourth": null, "fourth_percent": 0, "nitrogen": 0}, "nominal_atomic_percent": {"B": 3.39, "O": 66.1, "Si": 30.51}, "method": "One cell of this glass, which learned potentials quenched from the melt and DFT then relaxed. One cell's values scatter about the glass's. Springs kept the hot anions from pairing. So fast a quench leaves more disorder than a real glass has, and the composition may really crystallise or unmix. VASP then calculated the cells in r²SCAN+rVV10 at one k-point, without spin. A cell counts as relaxed if no force is over 0.15 eV/Å. A learned potential proposes how the ions follow a strain or a field, and directions in which it slides are pinned. That can leave one cell's modulus a fifth too high. The moduli are Voigt's averages, an upper bound. Neighbours are counted within 1.32 times the cation's usual distance to its three nearest anions, and their means are over the cations. The mean bond length averages each kind of bond's median. The formation energy is from the elements' crystals and molecules, whose runs had their own cutoff and k-meshes, with no correction. The electrons' responses are plain r²SCAN's. The spectrum is of independent electrons on a finer mesh, with the empty bands raised by HSE06's shift. Tauc's line is fitted where α is 30,000 to 200,000 per cm, and no gap is given where it ends well below the cells' lowest transitions. The index is at 633 nm, from ε∞ in a finite field, with that spectrum's dispersion.", "check_against_measurements": {"summary": "Against measurements on dense films and bulk glasses of oxides and oxynitrides, this method's mean error, and its root-mean-square error in a change, were: density 1% low and 5% (45 cases); Young's modulus 18% low and 21% (29 cases); index 1% high and 3% (34 cases); dielectric constant κ 3% low and 37% (76 cases); Tauc gap 13% low and 23% (31 cases, and 1 with no value). Over amorphous materials of all sorts, they were 1% high and 2% for 50 bond lengths, and 1% high and 13% for 53 coordination numbers. No formation energy or thermal conductivity was compared.", "properties": {"density": {"bar": "met", "least_change_taken_as_resolved": "12%"}, "Young's modulus": {"bar": "missed, with an error in a change of 21% (23% among films), against a bar of 11% and 64% for predicting no change", "least_change_taken_as_resolved": "26%"}, "refractive index": {"bar": "missed, with an error in a change of 4.1% among films, against a bar of 3.5% and 19% for predicting no change", "least_change_taken_as_resolved": "7%"}, "dielectric constant κ": {"bar": "missed, with an error in a change of 37% (45% among films), against a bar of 15% and 90% for predicting no change", "least_change_taken_as_resolved": "45%"}, "Tauc gap": {"bar": "missed, with an error in a change of 23%, against a bar of 9% and 39% for predicting no change", "least_change_taken_as_resolved": "26%"}, "mean bond length": {"bar": "missed, with an error in a change of 2.7% among films, against a bar of 2% and 22% for predicting no change", "least_change_taken_as_resolved": "4%"}, "mean coordination number": {"bar": "missed, with an error in a change of 13% (15% among films), against a bar of 10% and 69% for predicting no change", "least_change_taken_as_resolved": "17%"}}}, "atoms_in_the_cell": {"B": 4, "O": 66, "Si": 30}, "density_g_per_cm3": 2.131, "youngs_modulus_gpa": 54.484, "mean_coordination": 3.882, "mean_bond_length_angstrom": 1.599, "formation_energy_ev_per_atom": -2.914, "static_dielectric_constant": 3.551, "refractive_index": 1.449, "tauc_gap_ev": 8.391, "bulk_modulus_gpa": 33.259, "shear_modulus_gpa": 22.203, "electronic_dielectric_constant": 2.079, "hse06_gap_between_levels_at_gamma_ev": 7.22, "failures": [], "structure_from_the_learned_potential": {"cubic_cell_side_angstrom": 11.487, "positions_angstrom": {"B": [[5.446, 0.103, 3.106], [10.549, 6.554, 4.934], [2.145, 9.651, 2.728], [1.494, 8.017, 1.108]], "O": [[2.121, 2.203, 10.103], [1.511, 8.48, 2.384], [7.676, 7.418, 7.103], [2.162, 6.64, 10.005], [2.919, 11.296, 7.43], [7.798, 5.822, 2.314], [10.735, 9.741, 4.009], [4.208, 8.092, 1.661], [6.556, 3.985, 0.831], [4.673, 5.534, 1.652], [11.195, 5.847, 10.092], [1.683, 4.3, 6.392], [0.668, 0.611, 8.442], [3.486, 4.491, 9.487], [8.952, 8.231, 2.721], [8.56, 1.27, 9.315], [0.91, 6.808, 0.835], [3.269, 2.873, 4.712], [5.319, 7.458, 5.96], [0.563, 10.892, 6.071], [11.129, 2.45, 1.873], [6.675, 8.302, 9.968], [4.599, 6.606, 10.808], [10.999, 1.634, 10.455], [9.16, 3.995, 1.16], [0.69, 3.134, 4.247], [10.575, 9.686, 1.321], [8.956, 1.532, 0.51], [2.062, 8.777, 0.115], [7.366, 7.208, 4.483], [3.32, 8.844, 6.829], [3.019, 10.309, 1.908], [6.58, 0.756, 3.456], [9.534, 10.857, 10.672], [10.093, 7.775, 8.449], [1.368, 11.243, 10.809], [7.958, 5.931, 11.123], [0.807, 6.367, 7.704], [8.896, 8.362, 11.301], [6.998, 9.578, 5.724], [0.347, 6.153, 5.074], [1.872, 10.163, 3.955], [4.954, 9.906, 11.388], [2.817, 6.529, 5.907], [4.151, 6.706, 8.202], [6.816, 10.91, 9.777], [5.527, 10.411, 2.405], [0.192, 0.641, 3.683], [6.483, 7.538, 0.885], [9.751, 5.578, 7.683], [4.258, 0.673, 3.459], [8.64, 10.551, 7.662], [9.796, 6.075, 3.912], [8.836, 1.996, 3.072], [2.118, 9.423, 9.066], [1.589, 1.76, 6.32], [9.959, 7.45, 5.804], [2.214, 1.988, 2.48], [8.472, 0.249, 5.152], [4.73, 9.759, 8.793], [1.616, 4.451, 11.352], [6.788, 0.448, 7.262], [11.342, 9.06, 10.399], [4.018, 3.312, 0.193], [4.746, 3.077, 2.602], [8.718, 10.855, 2.702]], "Si": [[4.98, 6.917, 0.877], [6.836, 7.95, 5.805], [3.299, 9.862, 8.059], [0.679, 2.048, 3.038], [0.452, 10.731, 4.464], [3.632, 6.115, 9.596], [7.706, 0.085, 8.601], [4.436, 9.693, 1.429], [3.627, 2.15, 3.305], [8.462, 6.837, 3.363], [1.359, 9.654, 10.453], [1.075, 5.928, 10.97], [1.818, 3.047, 5.417], [9.753, 9.62, 2.723], [10.056, 9.471, 11.279], [3.918, 7.359, 6.731], [7.535, 7.525, 11.129], [5.789, 9.684, 10.006], [7.721, 10.914, 6.329], [5.002, 3.974, 1.302], [9.518, 2.503, 1.677], [9.523, 0.98, 10.6], [8.174, 0.601, 3.585], [7.872, 4.942, 0.958], [9.239, 7.103, 7.215], [10.928, 6.345, 8.585], [2.799, 3.566, 10.65], [1.389, 5.875, 6.273], [0.95, 1.084, 9.961], [1.437, 0.365, 7.052]]}}, "structure_relaxed_by_dft": {"cubic_cell_side_angstrom": 11.48, "positions_angstrom": {"B": [[5.449, 0.097, 3.119], [10.557, 6.587, 4.911], [2.15, 9.644, 2.741], [1.492, 8.006, 1.125]], "O": [[2.126, 2.192, 10.098], [1.52, 8.464, 2.406], [7.68, 7.436, 7.105], [2.157, 6.64, 10.013], [2.907, 11.287, 7.416], [7.791, 5.823, 2.301], [10.721, 9.717, 4.002], [4.21, 8.088, 1.67], [6.556, 3.974, 0.834], [4.677, 5.525, 1.659], [11.182, 5.842, 10.086], [1.639, 4.29, 6.387], [0.662, 0.6, 8.448], [3.474, 4.49, 9.473], [8.901, 8.255, 2.705], [8.555, 1.272, 9.304], [0.898, 6.799, 0.846], [3.25, 2.868, 4.717], [5.321, 7.478, 5.967], [0.543, 10.865, 6.08], [11.121, 2.42, 1.861], [6.656, 8.292, 9.954], [4.597, 6.596, 10.809], [10.992, 1.639, 10.454], [9.167, 3.998, 1.151], [0.673, 3.12, 4.237], [10.571, 9.671, 1.314], [8.937, 1.532, 0.507], [2.057, 8.768, 0.13], [7.368, 7.184, 4.486], [3.29, 8.826, 6.819], [3.018, 10.307, 1.913], [6.583, 0.742, 3.49], [9.538, 10.852, 10.66], [10.109, 7.792, 8.438], [1.364, 11.23, 10.814], [7.944, 5.925, 11.105], [0.822, 6.364, 7.704], [8.888, 8.355, 11.276], [7.017, 9.576, 5.699], [0.365, 6.198, 5.067], [1.872, 10.164, 3.967], [4.933, 9.899, 11.369], [2.84, 6.491, 5.909], [4.149, 6.722, 8.21], [6.815, 10.898, 9.771], [5.528, 10.409, 2.395], [0.177, 0.624, 3.683], [6.48, 7.54, 0.883], [9.75, 5.594, 7.673], [4.261, 0.667, 3.483], [8.646, 10.534, 7.662], [9.815, 6.117, 3.872], [8.82, 2.017, 3.068], [2.134, 9.414, 9.074], [1.565, 1.748, 6.314], [9.944, 7.464, 5.788], [2.212, 1.967, 2.484], [8.501, 0.251, 5.153], [4.734, 9.756, 8.763], [1.614, 4.442, 11.345], [6.793, 0.442, 7.248], [11.341, 9.041, 10.387], [4.019, 3.312, 0.189], [4.739, 3.064, 2.604], [8.732, 10.878, 2.69]], "Si": [[4.977, 6.911, 0.885], [6.841, 7.949, 5.797], [3.293, 9.852, 8.044], [0.672, 2.027, 3.034], [0.44, 10.709, 4.471], [3.627, 6.113, 9.596], [7.704, 0.081, 8.594], [4.432, 9.689, 1.425], [3.622, 2.139, 3.316], [8.454, 6.845, 3.344], [1.363, 9.639, 10.455], [1.067, 5.922, 10.971], [1.793, 3.037, 5.416], [9.742, 9.621, 2.711], [10.054, 9.459, 11.261], [3.919, 7.352, 6.728], [7.525, 7.52, 11.113], [5.777, 9.678, 9.991], [7.736, 10.906, 6.321], [5.001, 3.966, 1.305], [9.512, 2.503, 1.669], [9.515, 0.982, 10.591], [8.181, 0.615, 3.592], [7.871, 4.936, 0.95], [9.245, 7.121, 7.209], [10.93, 6.35, 8.579], [2.798, 3.56, 10.641], [1.393, 5.874, 6.266], [0.948, 1.078, 9.965], [1.418, 0.356, 7.05]]}}, "run_times": ["melt and quench on the learned potential PET-MAD-S 1.6 (with VASP's single points, to correct its pressure), 6 runs (98 to 103 atoms): 2,833 to 8,096 s each on 4 vCPUs (AMD EPYC, Intel Xeon).", "r²SCAN+rVV10 relaxation in VASP, 6 runs (98 to 103 atoms): 263 to 503 s each on 16 vCPUs (AMD EPYC, Intel Xeon).", "r²SCAN response to a field in VASP, 4 runs (98 to 100 atoms): 1,167 to 2,490 s each on 16 vCPUs (AMD EPYC).", "r²SCAN response to a field in VASP (again, by damped steps, as the Born charges had missed their sum rule), 3 runs (100 atoms): 1,241 to 2,400 s each on 16 vCPUs (AMD EPYC, Intel Xeon).", "r²SCAN+rVV10 force constants in VASP, 4 runs (98 to 100 atoms): 507 to 675 s each on 16 vCPUs (AMD EPYC).", "r²SCAN+rVV10 elastic constants in VASP, 6 runs (98 to 103 atoms): 654 to 1,532 s each on 16 vCPUs (AMD EPYC).", "HSE06 levels in VASP, 4 runs (98 to 100 atoms): 120 to 163 s each on 16 vCPUs (AMD EPYC, Intel Xeon).", "r²SCAN optical spectrum in VASP, 4 runs (98 to 100 atoms): 346 to 605 s each on 16 vCPUs (AMD EPYC, Intel Xeon)."]}